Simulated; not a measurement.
{"material": "amorphous Sb₂₇Ge₁₇Se₅₆", "nominal_atomic_percent": {"Ge": 17.0, "Sb": 27.0, "Se": 56.0}, "how_its_cells_were_made": "A learned potential (a NEP) cooled 6 melts of about 100 atoms (starting temperature 1200 K) at 0.7 K/ps, under 0.3 GPa, and another, PET-MAD, annealed them. VASP, in r²SCAN+rVV10 without spin, then relaxed each glass's atoms and volume at 0 K. The melts were cooled under a load, which was chosen to bring six trial glasses near their measured densities. So fast a quench leaves more disorder than a real glass has, and the composition may really crystallise or unmix.", "cell": "Number 3 of 6. One cell's values scatter about the glass's.", "atoms_in_the_cell": {"Ge": 17, "Sb": 26, "Se": 55}, "structure": {"method": "A learned potential's quench, last relaxed in r²SCAN+rVV10 by our DFT code.", "cubic_cell_side_angstrom": 14.182, "positions_angstrom": {"Ge": [[8.08, 6.23, 9.7], [9.77, 10.21, 5.27], [7.06, 7.96, 6.98], [5.26, 0.55, 0.76], [1.64, 12.64, 9.69], [6.87, 3.45, 13.37], [2.51, 2.91, 3.6], [1.1, 3.18, 0.26], [4.7, 1.98, 6.04], [11.65, 8.41, 4.8], [7.52, 11.31, 9.18], [6.27, 0.13, 8.66], [9.45, 3.42, 11.16], [8.33, 9.47, 1.91], [3.62, 8.2, 5.64], [11.89, 14.13, 1.59], [12.03, 0.18, 8.81]], "Sb": [[1.16, 0.42, 6.44], [9.42, 11.78, 2.93], [11.71, 8.21, 12.41], [11.71, 2.03, 5.09], [1.46, 9.23, 2.92], [3.95, 5.44, 13.62], [12.8, 5.35, 3.3], [7.53, 6.25, 1.31], [12.82, 10.94, 7.66], [3.76, 6.48, 8.84], [5.65, 9.94, 1.46], [4.65, 12.76, 11.62], [6.16, 9.06, 12.92], [12.95, 2.04, 12.07], [2.31, 9.16, 0.17], [8.14, 1.56, 3.0], [9.67, 1.05, 0.57], [2.94, 0.41, 2.68], [0.71, 6.29, 11.49], [4.61, 1.93, 9.91], [8.22, 3.9, 6.76], [0.46, 7.44, 6.99], [11.0, 12.2, 12.62], [13.51, 1.57, 2.88], [12.1, 4.05, 8.51], [12.01, 8.32, 8.87]], "Se": [[9.03, 12.7, 0.16], [8.62, 7.52, 3.27], [12.45, 6.21, 5.83], [6.8, 1.14, 12.89], [8.29, 13.72, 9.65], [0.96, 3.15, 5.35], [11.96, 11.99, 2.72], [6.96, 11.24, 11.81], [1.64, 0.91, 0.34], [2.2, 3.78, 12.39], [9.72, 0.38, 4.72], [3.63, 10.1, 4.28], [11.81, 10.17, 14.02], [13.69, 2.07, 8.98], [9.98, 2.55, 8.19], [6.65, 4.39, 8.7], [12.98, 13.62, 13.66], [9.12, 4.15, 13.63], [10.17, 9.2, 10.51], [11.74, 4.54, 11.1], [13.44, 9.96, 5.28], [12.26, 7.8, 2.52], [6.66, 13.65, 2.59], [5.17, 7.38, 1.71], [5.88, 5.05, 11.88], [5.44, 3.83, 1.05], [3.4, 2.84, 7.82], [13.52, 12.83, 10.31], [2.02, 4.61, 1.96], [10.23, 11.24, 7.34], [10.61, 1.19, 11.54], [9.09, 6.74, 7.31], [3.11, 7.32, 11.28], [1.13, 5.47, 8.56], [6.32, 8.12, 9.27], [13.81, 8.75, 10.79], [5.37, 12.21, 8.18], [7.35, 9.94, 5.73], [3.04, 8.84, 7.88], [0.52, 7.25, 13.99], [5.44, 6.66, 5.82], [2.47, 0.53, 10.64], [1.77, 12.03, 7.43], [12.93, 3.56, 0.2], [4.25, 12.58, 14.15], [10.56, 4.11, 3.45], [2.78, 11.02, 11.05], [12.69, 13.82, 6.42], [4.7, 3.6, 4.34], [0.69, 13.69, 3.89], [6.93, 1.32, 6.54], [8.54, 8.26, 13.85], [1.93, 6.65, 4.99], [3.82, 14.11, 5.37], [1.02, 11.12, 1.21]]}}, "density": {"method": "The volume that VASP's r²SCAN+rVV10 gave after the learned potential's quench.", "known_error": "It was about 4% under the measured density in 32 chalcogenide glasses and films.", "g_per_cm3": 5.09}, "thermal_conductivity": {"method": "Calculated by the harmonic theory of Allen and Feldman, in r²SCAN+rVV10 without spin, by our plane-wave PAW DFT code. That relaxed the cell's atoms again at its volume, to 0.003 eV/Å, and found its force constants by perturbation theory, at 300 eV and Γ. They were interpolated to 4×4×4 wavevectors, with the long-ranged forces of the Born charges. A mode's diffusivity sums its couplings to the others by the heat flux, and we gave that sum's delta function a Gaussian's standard deviation of 0.37 meV, which is four spacings of the lower half of the modes. The modes have Bose–Einstein statistics, and the structure is frozen at every temperature. Anharmonicity, the long free paths of sound waves, any electrons' heat and a film's interfaces are left out.", "known_error": "It usually reads low, and it failed its check on changes. For about 35 chalcogenide glasses and films at room temperature, it gave a median of about 0.75 of the measured value, and 0.6 to 1.15 for eight in ten. Most bulk selenides read about 0.7, as did Ge₂Sb₂Te₅, the best-measured film, while one laboratory's films and two Te-rich glasses mostly read high. It followed the changes among bulk Ge–Ga–Se glasses, but among like tellurides it did worse than assuming none. Other temperatures are unchecked, and many such glasses soften or crystallise below 600 K.", "at_300_k_w_per_m_k": 0.166, "along_x_y_and_z_at_300_k_w_per_m_k": [0.173, 0.148, 0.177], "by_temperature_w_per_m_k": {"100 K": 0.15, "150 K": 0.159, "200 K": 0.163, "250 K": 0.165, "300 K": 0.166, "400 K": 0.167, "500 K": 0.168, "600 K": 0.168}}, "dielectric_response": {"method": "Perturbation theory in r²SCAN+rVV10 by our DFT code, on one shifted k-point, with the ions' part from the harmonic modes at Γ. One soft mode can dominate that part in a cell.", "known_error": "These weren't checked against measurements, and defect levels in a quenched cell's gap can inflate them. In 99 chalcogenide cells the electronic constant was a median 6% above that of a method in VASP, and the static one 9%. In this cell, the program warned that the k-points may be too few for this response.", "electronic_dielectric_constant": 10.9, "static_dielectric_constant": 26.6, "mean_born_charges_e": {"Ge": 2.27, "Sb": 2.77, "Se": -2.01}}, "run_times": ["r²SCAN+rVV10 relaxation, perturbation theory with a field and Allen–Feldman sums in our DFT code (98 atoms): 1,232 s on 16 vCPUs (AMD EPYC)."]}